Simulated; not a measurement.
{"series": "H going under tetragonal MoSi₂(110)", "what_changes": "the coverage", "about": "These values are gathered from the members' own records, and the series may have further members that aren't given here. A pair of members is compared in the methods that have both. The methods disagree on it if two put it in opposite orders, each by more than any stated margin, and it's otherwise too close to tell if one is within that margin. Signs are counted likewise. A percentage is null where the mean size is within the margin. Agreement between methods doesn't show that they're right.", "quantities": [{"quantity": "the shallow state's energy over that on the face, in eV", "methods_and_checks": ["Plane-wave PAW DFT in VASP 6.6.1, with its usual datasets at 450 eV. rev-vdW-DF2 made the structures, from the proposals of the learned potential PET-MAD. RPBE, BEEF-vdW and r²SCAN+rVV10 are single points on those, with all lengths scaled to each one's own lattice. The face is an ideal one, in a small cell with no other defect, and energies are electronic unless they say otherwise. The shallow zone is the first 2 to 3 Å under the face, and the deep one the next as many. The values are for one atom going under, while any others stay on the face. Our check against measurements, mostly quoted ones, had only lone atoms in pure metals, with no halogen and only two on a lattice site. It added the interstitials' zero-point energies. For the deepest H's energy against the enthalpy of solution in the bulk, in 14 cases (H), rev-vdW-DF2 was off by a mean 0.11 eV (24% of their mean size), and by 21% in the changes between them, which met our mark. The first figure is 42% in RPBE, 52% in BEEF-vdW and 23% in r²SCAN+rVV10. For the face's state against the deepest, beside the enthalpy of segregation, in 15 cases (C, S, Si and H), rev-vdW-DF2 was off by a mean 0.29 eV (23% of their mean size), and by 56% in the changes between them, which missed our mark. The first figure is 25% in RPBE, 25% in BEEF-vdW and 30% in r²SCAN+rVV10. Those on a lattice site were off by 0.70 eV (50%) and 0.75 eV (79%), against measurements that we had marked beforehand as weak. For the barriers against measured ones, most of which are of diffusion in the bulk and were set beside the inner hop's, in 15 cases (C, H, N and O), rev-vdW-DF2 was off by a mean 0.24 eV (18% of their mean size), and by 34% in the changes between them, which missed our mark. The first figure is 17% in RPBE, 19% in BEEF-vdW and 19% in r²SCAN+rVV10."], "members": [{"member": "1.9 on each nm²", "rev-vdW-DF2": 1.11, "RPBE": 1.11, "BEEF-vdW": 1.17, "r²SCAN+rVV10": 1.18}, {"member": "9.3 on each nm²", "note": "The state on the face isn't the lowest that was found. A structure with two guests bonded lies 0.12 eV lower, in rev-vdW-DF2 on the structures' mesh, and such structures weren't sought for themselves.", "rev-vdW-DF2": 1.06, "RPBE": 1.1, "BEEF-vdW": 1.12, "r²SCAN+rVV10": 1.15}], "agreement": {"margin": 0.05, "all methods": {"on_each_member's_sign": {"agree": 2, "disagree": 0}, "on_each_pair's_order": {"agree": 0, "disagree": 0, "too_close_to_tell": 1}}, "RPBE against rev-vdW-DF2": {"on_each_member's_sign": {"agree": 2, "disagree": 0}, "on_each_pair's_order": {"agree": 0, "disagree": 0, "too_close_to_tell": 1}, "mean_difference": 0.02, "mean_absolute_difference_as_percent_of_the_mean_size": 1.8, "mean_absolute_difference_in_changes_between_members_as_percent_of_their_mean_size": 80.0}, "BEEF-vdW against rev-vdW-DF2": {"on_each_member's_sign": {"agree": 2, "disagree": 0}, "on_each_pair's_order": {"agree": 0, "disagree": 0, "too_close_to_tell": 1}, "mean_difference": 0.06, "mean_absolute_difference_as_percent_of_the_mean_size": 5.5, "mean_absolute_difference_in_changes_between_members_as_percent_of_their_mean_size": 0.0}, "r²SCAN+rVV10 against rev-vdW-DF2": {"on_each_member's_sign": {"agree": 2, "disagree": 0}, "on_each_pair's_order": {"agree": 0, "disagree": 0, "too_close_to_tell": 1}, "mean_difference": 0.08, "mean_absolute_difference_as_percent_of_the_mean_size": 7.4, "mean_absolute_difference_in_changes_between_members_as_percent_of_their_mean_size": 40.0}}}, {"quantity": "the deep state's energy over that on the face, in eV", "methods_and_checks": ["Plane-wave PAW DFT in VASP 6.6.1, with its usual datasets at 450 eV. rev-vdW-DF2 made the structures, from the proposals of the learned potential PET-MAD. RPBE, BEEF-vdW and r²SCAN+rVV10 are single points on those, with all lengths scaled to each one's own lattice. The face is an ideal one, in a small cell with no other defect, and energies are electronic unless they say otherwise. The shallow zone is the first 2 to 3 Å under the face, and the deep one the next as many. The values are for one atom going under, while any others stay on the face. Our check against measurements, mostly quoted ones, had only lone atoms in pure metals, with no halogen and only two on a lattice site. It added the interstitials' zero-point energies. For the deepest H's energy against the enthalpy of solution in the bulk, in 14 cases (H), rev-vdW-DF2 was off by a mean 0.11 eV (24% of their mean size), and by 21% in the changes between them, which met our mark. The first figure is 42% in RPBE, 52% in BEEF-vdW and 23% in r²SCAN+rVV10. For the face's state against the deepest, beside the enthalpy of segregation, in 15 cases (C, S, Si and H), rev-vdW-DF2 was off by a mean 0.29 eV (23% of their mean size), and by 56% in the changes between them, which missed our mark. The first figure is 25% in RPBE, 25% in BEEF-vdW and 30% in r²SCAN+rVV10. Those on a lattice site were off by 0.70 eV (50%) and 0.75 eV (79%), against measurements that we had marked beforehand as weak. For the barriers against measured ones, most of which are of diffusion in the bulk and were set beside the inner hop's, in 15 cases (C, H, N and O), rev-vdW-DF2 was off by a mean 0.24 eV (18% of their mean size), and by 34% in the changes between them, which missed our mark. The first figure is 17% in RPBE, 19% in BEEF-vdW and 19% in r²SCAN+rVV10."], "members": [{"member": "1.9 on each nm²", "rev-vdW-DF2": 1.25, "RPBE": 1.24, "BEEF-vdW": 1.31, "r²SCAN+rVV10": 1.32}, {"member": "9.3 on each nm²", "note": "The state on the face isn't the lowest that was found. A structure with two guests bonded lies 0.12 eV lower, in rev-vdW-DF2 on the structures' mesh, and such structures weren't sought for themselves.", "rev-vdW-DF2": 1.23, "RPBE": 1.26, "BEEF-vdW": 1.28, "r²SCAN+rVV10": 1.31}], "agreement": {"margin": 0.05, "all methods": {"on_each_member's_sign": {"agree": 2, "disagree": 0}, "on_each_pair's_order": {"agree": 0, "disagree": 0, "too_close_to_tell": 1}}, "RPBE against rev-vdW-DF2": {"on_each_member's_sign": {"agree": 2, "disagree": 0}, "on_each_pair's_order": {"agree": 0, "disagree": 0, "too_close_to_tell": 1}, "mean_difference": 0.01, "mean_absolute_difference_as_percent_of_the_mean_size": 1.6, "mean_absolute_difference_in_changes_between_members_as_percent_of_their_mean_size": null}, "BEEF-vdW against rev-vdW-DF2": {"on_each_member's_sign": {"agree": 2, "disagree": 0}, "on_each_pair's_order": {"agree": 0, "disagree": 0, "too_close_to_tell": 1}, "mean_difference": 0.055, "mean_absolute_difference_as_percent_of_the_mean_size": 4.4, "mean_absolute_difference_in_changes_between_members_as_percent_of_their_mean_size": null}, "r²SCAN+rVV10 against rev-vdW-DF2": {"on_each_member's_sign": {"agree": 2, "disagree": 0}, "on_each_pair's_order": {"agree": 0, "disagree": 0, "too_close_to_tell": 1}, "mean_difference": 0.075, "mean_absolute_difference_as_percent_of_the_mean_size": 6.0, "mean_absolute_difference_in_changes_between_members_as_percent_of_their_mean_size": null}}}, {"quantity": "the barrier from the face to the shallow state, in eV", "methods_and_checks": ["Plane-wave PAW DFT in VASP 6.6.1, with its usual datasets at 450 eV. rev-vdW-DF2 made the structures, from the proposals of the learned potential PET-MAD. RPBE, BEEF-vdW and r²SCAN+rVV10 are single points on those, with all lengths scaled to each one's own lattice. The face is an ideal one, in a small cell with no other defect, and energies are electronic unless they say otherwise. The shallow zone is the first 2 to 3 Å under the face, and the deep one the next as many. The values are for one atom going under, while any others stay on the face. Our check against measurements, mostly quoted ones, had only lone atoms in pure metals, with no halogen and only two on a lattice site. It added the interstitials' zero-point energies. For the deepest H's energy against the enthalpy of solution in the bulk, in 14 cases (H), rev-vdW-DF2 was off by a mean 0.11 eV (24% of their mean size), and by 21% in the changes between them, which met our mark. The first figure is 42% in RPBE, 52% in BEEF-vdW and 23% in r²SCAN+rVV10. For the face's state against the deepest, beside the enthalpy of segregation, in 15 cases (C, S, Si and H), rev-vdW-DF2 was off by a mean 0.29 eV (23% of their mean size), and by 56% in the changes between them, which missed our mark. The first figure is 25% in RPBE, 25% in BEEF-vdW and 30% in r²SCAN+rVV10. Those on a lattice site were off by 0.70 eV (50%) and 0.75 eV (79%), against measurements that we had marked beforehand as weak. For the barriers against measured ones, most of which are of diffusion in the bulk and were set beside the inner hop's, in 15 cases (C, H, N and O), rev-vdW-DF2 was off by a mean 0.24 eV (18% of their mean size), and by 34% in the changes between them, which missed our mark. The first figure is 17% in RPBE, 19% in BEEF-vdW and 19% in r²SCAN+rVV10."], "members": [{"member": "1.9 on each nm²", "rev-vdW-DF2": 1.31, "RPBE": 1.29, "BEEF-vdW": 1.38, "r²SCAN+rVV10": 1.39}, {"member": "9.3 on each nm²", "note": "The state on the face isn't the lowest that was found. A structure with two guests bonded lies 0.12 eV lower, in rev-vdW-DF2 on the structures' mesh, and such structures weren't sought for themselves.", "rev-vdW-DF2": 1.29, "RPBE": 1.31, "BEEF-vdW": 1.35, "r²SCAN+rVV10": 1.4}], "agreement": {"margin": 0.05, "all methods": {"on_each_member's_sign": {"agree": 2, "disagree": 0}, "on_each_pair's_order": {"agree": 0, "disagree": 0, "too_close_to_tell": 1}}, "RPBE against rev-vdW-DF2": {"on_each_member's_sign": {"agree": 2, "disagree": 0}, "on_each_pair's_order": {"agree": 0, "disagree": 0, "too_close_to_tell": 1}, "mean_difference": 0.0, "mean_absolute_difference_as_percent_of_the_mean_size": 1.5, "mean_absolute_difference_in_changes_between_members_as_percent_of_their_mean_size": null}, "BEEF-vdW against rev-vdW-DF2": {"on_each_member's_sign": {"agree": 2, "disagree": 0}, "on_each_pair's_order": {"agree": 0, "disagree": 0, "too_close_to_tell": 1}, "mean_difference": 0.065, "mean_absolute_difference_as_percent_of_the_mean_size": 5.0, "mean_absolute_difference_in_changes_between_members_as_percent_of_their_mean_size": null}, "r²SCAN+rVV10 against rev-vdW-DF2": {"on_each_member's_sign": {"agree": 2, "disagree": 0}, "on_each_pair's_order": {"agree": 0, "disagree": 0, "too_close_to_tell": 1}, "mean_difference": 0.095, "mean_absolute_difference_as_percent_of_the_mean_size": 7.3, "mean_absolute_difference_in_changes_between_members_as_percent_of_their_mean_size": null}}}, {"quantity": "the barrier from the shallow state to the deep state, in eV", "methods_and_checks": ["Plane-wave PAW DFT in VASP 6.6.1, with its usual datasets at 450 eV. rev-vdW-DF2 made the structures, from the proposals of the learned potential PET-MAD. RPBE, BEEF-vdW and r²SCAN+rVV10 are single points on those, with all lengths scaled to each one's own lattice. The face is an ideal one, in a small cell with no other defect, and energies are electronic unless they say otherwise. The shallow zone is the first 2 to 3 Å under the face, and the deep one the next as many. The values are for one atom going under, while any others stay on the face. Our check against measurements, mostly quoted ones, had only lone atoms in pure metals, with no halogen and only two on a lattice site. It added the interstitials' zero-point energies. For the deepest H's energy against the enthalpy of solution in the bulk, in 14 cases (H), rev-vdW-DF2 was off by a mean 0.11 eV (24% of their mean size), and by 21% in the changes between them, which met our mark. The first figure is 42% in RPBE, 52% in BEEF-vdW and 23% in r²SCAN+rVV10. For the face's state against the deepest, beside the enthalpy of segregation, in 15 cases (C, S, Si and H), rev-vdW-DF2 was off by a mean 0.29 eV (23% of their mean size), and by 56% in the changes between them, which missed our mark. The first figure is 25% in RPBE, 25% in BEEF-vdW and 30% in r²SCAN+rVV10. Those on a lattice site were off by 0.70 eV (50%) and 0.75 eV (79%), against measurements that we had marked beforehand as weak. For the barriers against measured ones, most of which are of diffusion in the bulk and were set beside the inner hop's, in 15 cases (C, H, N and O), rev-vdW-DF2 was off by a mean 0.24 eV (18% of their mean size), and by 34% in the changes between them, which missed our mark. The first figure is 17% in RPBE, 19% in BEEF-vdW and 19% in r²SCAN+rVV10."], "members": [{"member": "1.9 on each nm²", "rev-vdW-DF2": 0.58, "RPBE": 0.58, "BEEF-vdW": 0.59, "r²SCAN+rVV10": 0.6}, {"member": "9.3 on each nm²", "note": "The state on the face isn't the lowest that was found. A structure with two guests bonded lies 0.12 eV lower, in rev-vdW-DF2 on the structures' mesh, and such structures weren't sought for themselves.", "rev-vdW-DF2": 0.6, "RPBE": 0.59, "BEEF-vdW": 0.6, "r²SCAN+rVV10": 0.61}], "agreement": {"margin": 0.05, "all methods": {"on_each_member's_sign": {"agree": 2, "disagree": 0}, "on_each_pair's_order": {"agree": 0, "disagree": 0, "too_close_to_tell": 1}}, "RPBE against rev-vdW-DF2": {"on_each_member's_sign": {"agree": 2, "disagree": 0}, "on_each_pair's_order": {"agree": 0, "disagree": 0, "too_close_to_tell": 1}, "mean_difference": -0.005, "mean_absolute_difference_as_percent_of_the_mean_size": 0.8, "mean_absolute_difference_in_changes_between_members_as_percent_of_their_mean_size": null}, "BEEF-vdW against rev-vdW-DF2": {"on_each_member's_sign": {"agree": 2, "disagree": 0}, "on_each_pair's_order": {"agree": 0, "disagree": 0, "too_close_to_tell": 1}, "mean_difference": 0.005, "mean_absolute_difference_as_percent_of_the_mean_size": 0.8, "mean_absolute_difference_in_changes_between_members_as_percent_of_their_mean_size": null}, "r²SCAN+rVV10 against rev-vdW-DF2": {"on_each_member's_sign": {"agree": 2, "disagree": 0}, "on_each_pair's_order": {"agree": 0, "disagree": 0, "too_close_to_tell": 1}, "mean_difference": 0.015, "mean_absolute_difference_as_percent_of_the_mean_size": 2.5, "mean_absolute_difference_in_changes_between_members_as_percent_of_their_mean_size": null}}}]}